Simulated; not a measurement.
{"formula": "CrZrTaO6", "space_group": "P4_2nm", "property": "shifts of the vibrations at Γ with pressure", "method": {"name": "harmonic modes at Γ, from force constants by displacements in r²SCAN+U, in cells with 2% less and more volume, with the shape and atoms relaxed, in the same magnetic order", "program": "The DFT code, with our own scripts for the modes and their slopes", "known_error": "We haven't tested a magnet's slopes against measurement, but in 14 insulators without moments, half of 62 measured slopes, all under 10 cm⁻¹ per GPa, were met within 0.4."}, "notes": ["A Grüneisen parameter is −d ln ν/d ln V, and a slope is that times the frequency over the bulk modulus, both at zero pressure and 0 K.", "In our tests, two codes' Grüneisen parameters differed by up to 0.15 for lines above 170 cm⁻¹, and mostly by up to 0.4 for those from 90 to 150, and none under 90 was compared. For a line near 90 cm⁻¹ that pressure softens fast, they were −5.9 and −4.4.", "Polar modes are taken at their transverse frequencies.", "The magnetic order lowers the symmetry, and so splits some lines. Their means are given.", "The values leave out spin–orbit coupling.", "The remaining notes are on the crystal's structure and ground state.", "In our tests on oxides, the gap in r²SCAN with a U missed measured ones by 0.5 eV on average, and was about as often too wide as too narrow.", "r²SCAN+U can choose the wrong magnetic order, or give one to a crystal that really has none."], "values": {"highest_mode_slope_cm-1_per_GPa": 4.6, "highest_mode_gruneisen_parameter": 1.23, "least_gruneisen_parameter_of_modes_from_50_cm-1": -6.4, "modes": [{"frequency_cm-1": 56, "symmetry": "E", "allowed_in": "Raman and infrared", "gruneisen_parameter": -1.4, "slope_cm-1_per_GPa": -0.4, "kinetic_energy_and_motion": "Ta 58%, Zr 40%"}, {"frequency_cm-1": 134, "symmetry": "B1", "allowed_in": "Raman", "gruneisen_parameter": -6.4, "slope_cm-1_per_GPa": -3.8, "kinetic_energy_and_motion": "O 100%"}, {"frequency_cm-1": 138, "symmetry": "B2", "allowed_in": "Raman", "gruneisen_parameter": 0.4, "slope_cm-1_per_GPa": 0.3, "kinetic_energy_and_motion": "Ta 60%, Zr 26%"}, {"frequency_cm-1": 149, "symmetry": "E", "allowed_in": "Raman and infrared", "gruneisen_parameter": -0.6, "slope_cm-1_per_GPa": -0.4, "kinetic_energy_and_motion": "Zr 36%, Cr 28%, Ta 23%"}, {"frequency_cm-1": 200, "symmetry": "E", "allowed_in": "Raman and infrared", "gruneisen_parameter": 0.54, "slope_cm-1_per_GPa": 0.5, "kinetic_energy_and_motion": "Zr 55%, Ta 21%, O 19%"}, {"frequency_cm-1": 206, "symmetry": "A2", "allowed_in": "neither Raman nor infrared", "gruneisen_parameter": -2.01, "slope_cm-1_per_GPa": -1.9, "kinetic_energy_and_motion": "O 100%"}, {"frequency_cm-1": 220, "symmetry": "E", "allowed_in": "Raman and infrared", "gruneisen_parameter": 0.9, "slope_cm-1_per_GPa": 0.9, "kinetic_energy_and_motion": "O 47%, Ta 33%, Cr 17%"}, {"frequency_cm-1": 238, "symmetry": "A2", "allowed_in": "neither Raman nor infrared", "gruneisen_parameter": -1.11, "slope_cm-1_per_GPa": -1.2, "kinetic_energy_and_motion": "O 100%"}, {"frequency_cm-1": 251, "symmetry": "B2", "allowed_in": "Raman", "gruneisen_parameter": 1.12, "slope_cm-1_per_GPa": 1.3, "kinetic_energy_and_motion": "Zr 45%, Ta 31%, O 16%"}, {"frequency_cm-1": 271, "symmetry": "E", "allowed_in": "Raman and infrared", "gruneisen_parameter": 0.4, "slope_cm-1_per_GPa": 0.5, "kinetic_energy_and_motion": "O 79%"}, {"frequency_cm-1": 273, "symmetry": "A1", "allowed_in": "Raman and infrared", "gruneisen_parameter": 1.21, "slope_cm-1_per_GPa": 1.5, "kinetic_energy_and_motion": "Ta 50%, O 39%"}, {"frequency_cm-1": 283, "symmetry": "A1", "allowed_in": "Raman and infrared", "gruneisen_parameter": 1.5, "slope_cm-1_per_GPa": 1.9, "kinetic_energy_and_motion": "Zr 74%, O 19%"}, {"frequency_cm-1": 290, "symmetry": "E", "allowed_in": "Raman and infrared", "gruneisen_parameter": 1.28, "slope_cm-1_per_GPa": 1.7, "kinetic_energy_and_motion": "O 58%, Cr 19%"}, {"frequency_cm-1": 322, "symmetry": "E", "allowed_in": "Raman and infrared", "gruneisen_parameter": 1.04, "slope_cm-1_per_GPa": 1.5, "kinetic_energy_and_motion": "Cr 60%, O 36%"}, {"frequency_cm-1": 327, "symmetry": "B2", "allowed_in": "Raman", "gruneisen_parameter": 0.95, "slope_cm-1_per_GPa": 1.4, "kinetic_energy_and_motion": "Cr 67%, O 17%, Zr 16%"}, {"frequency_cm-1": 332, "symmetry": "B1", "allowed_in": "Raman", "gruneisen_parameter": -0.17, "slope_cm-1_per_GPa": -0.3, "kinetic_energy_and_motion": "O 100%"}, {"frequency_cm-1": 332, "symmetry": "E", "allowed_in": "Raman and infrared", "gruneisen_parameter": 1.33, "slope_cm-1_per_GPa": 2.0, "kinetic_energy_and_motion": "O 51%, Cr 37%"}, {"frequency_cm-1": 378, "symmetry": "A1", "allowed_in": "Raman and infrared", "gruneisen_parameter": 1.9, "slope_cm-1_per_GPa": 3.2, "kinetic_energy_and_motion": "Cr 77%, O 21%; stretches Cr–O"}, {"frequency_cm-1": 386, "symmetry": "B1", "allowed_in": "Raman", "gruneisen_parameter": 0.2, "slope_cm-1_per_GPa": 0.3, "kinetic_energy_and_motion": "O 100%"}, {"frequency_cm-1": 400, "symmetry": "E", "allowed_in": "Raman and infrared", "gruneisen_parameter": 2.07, "slope_cm-1_per_GPa": 3.7, "kinetic_energy_and_motion": "O 95%"}, {"frequency_cm-1": 416, "symmetry": "A2", "allowed_in": "neither Raman nor infrared", "gruneisen_parameter": 0.26, "slope_cm-1_per_GPa": 0.5, "kinetic_energy_and_motion": "O 100%"}, {"frequency_cm-1": 431, "symmetry": "B2", "allowed_in": "Raman", "gruneisen_parameter": 2.14, "slope_cm-1_per_GPa": 4.2, "kinetic_energy_and_motion": "O 94%; stretches Cr–O"}, {"frequency_cm-1": 447, "symmetry": "E", "allowed_in": "Raman and infrared", "gruneisen_parameter": 2.1, "slope_cm-1_per_GPa": 4.2, "kinetic_energy_and_motion": "O 94%; stretches Cr–O and Ta–O"}, {"frequency_cm-1": 467, "symmetry": "E", "allowed_in": "Raman and infrared", "gruneisen_parameter": 1.86, "slope_cm-1_per_GPa": 3.9, "kinetic_energy_and_motion": "O 94%"}, {"frequency_cm-1": 487, "symmetry": "E", "allowed_in": "Raman and infrared", "gruneisen_parameter": 2.27, "slope_cm-1_per_GPa": 5.0, "kinetic_energy_and_motion": "O 94%; stretches Cr–O"}, {"frequency_cm-1": 522, "symmetry": "A1", "allowed_in": "Raman and infrared", "gruneisen_parameter": 1.4, "slope_cm-1_per_GPa": 3.3, "kinetic_energy_and_motion": "O 98%"}, {"frequency_cm-1": 528, "symmetry": "A1", "allowed_in": "Raman and infrared", "gruneisen_parameter": 1.57, "slope_cm-1_per_GPa": 3.7, "kinetic_energy_and_motion": "O 100%"}, {"frequency_cm-1": 532, "symmetry": "E", "allowed_in": "Raman and infrared", "gruneisen_parameter": 1.71, "slope_cm-1_per_GPa": 4.1, "kinetic_energy_and_motion": "O 95%; stretches Ta–O"}, {"frequency_cm-1": 561, "symmetry": "E", "allowed_in": "Raman and infrared", "gruneisen_parameter": 1.67, "slope_cm-1_per_GPa": 4.2, "kinetic_energy_and_motion": "O 99%; stretches Ta–O"}, {"frequency_cm-1": 576, "symmetry": "B2", "allowed_in": "Raman", "gruneisen_parameter": 1.65, "slope_cm-1_per_GPa": 4.3, "kinetic_energy_and_motion": "O 95%; stretches Cr–O"}, {"frequency_cm-1": 615, "symmetry": "B2", "allowed_in": "Raman", "gruneisen_parameter": 1.84, "slope_cm-1_per_GPa": 5.1, "kinetic_energy_and_motion": "O 100%; stretches Ta–O"}, {"frequency_cm-1": 638, "symmetry": "A1", "allowed_in": "Raman and infrared", "gruneisen_parameter": 1.85, "slope_cm-1_per_GPa": 5.3, "kinetic_energy_and_motion": "O 100%; stretches Ta–O"}, {"frequency_cm-1": 670, "symmetry": "B2", "allowed_in": "Raman", "gruneisen_parameter": 1.19, "slope_cm-1_per_GPa": 3.6, "kinetic_energy_and_motion": "O 84%; stretches Cr–O"}, {"frequency_cm-1": 690, "symmetry": "A1", "allowed_in": "Raman and infrared", "gruneisen_parameter": 1.69, "slope_cm-1_per_GPa": 5.2, "kinetic_energy_and_motion": "O 100%; stretches Cr–O"}, {"frequency_cm-1": 716, "symmetry": "B2", "allowed_in": "Raman", "gruneisen_parameter": 1.16, "slope_cm-1_per_GPa": 3.7, "kinetic_energy_and_motion": "O 90%; stretches Ta–O"}, {"frequency_cm-1": 802, "symmetry": "A1", "allowed_in": "Raman and infrared", "gruneisen_parameter": 1.2, "slope_cm-1_per_GPa": 4.3, "kinetic_energy_and_motion": "O 100%; stretches Ta–O"}, {"frequency_cm-1": 830, "symmetry": "B2", "allowed_in": "Raman", "gruneisen_parameter": 1.23, "slope_cm-1_per_GPa": 4.6, "kinetic_energy_and_motion": "O 99%; stretches Ta–O"}], "bulk_modulus_GPa": 222, "percent_change_of_axes_for_1_percent_of_volume": {"a": 0.39, "c": 0.22}}, "structure": {"cell": {"a": 4.723, "c": 9.304}, "sites": [["Cr", "2a", 0, 0, 0], ["Zr", "2a", 0, 0, 0.3306], ["Ta", "2a", 0, 0, 0.6658], ["O", "4c", 0.1876, 0.1876, 0.833], ["O", "4c", 0.1988, 0.1988, 0.5095], ["O", "4c", 0.2008, 0.2008, 0.161]], "relaxed_in": "r²SCAN+U (U = 1 eV on Cr)", "starting_structure": "a calculated one from the Alexandria database"}, "ground_state": {"method": "r²SCAN+U", "program": "dft", "energy_above_hull_meV_per_atom": 32, "magnetic_order": "antiferromagnetic"}, "notes_on_the_results": {"notes": ["A separate calculation of its harmonic spectrum, by frozen waves, found no imaginary mode at its own wavevectors."]}, "run_times": {"this_property": ["r²SCAN+U relaxation in a fixed cell, 7 runs (36 atoms, 90 k-points, spin-polarised): from 40 s (3 steps) to 92 s (6 steps) on 16 vCPUs (AMD EPYC), summing to 8.5 min.", "r²SCAN+U finite-difference Γ-point phonons with their ground state, 3 runs (36 atoms, 32 k-points, spin-polarised): 18 to 40 min each on 16 vCPUs, summing to 90 min.", "Together these used 26 vCPU-hours."]}}